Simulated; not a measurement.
{"formula": "HfNbSn4", "space_group": "I4/mcm", "property": "plasma frequency and Fermi velocity", "method": {"name": "r²SCAN", "program": "The DFT code and BoltzTraP2 26.3.1", "known_error": "In our tests on 28 metals, its plasma frequencies missed the measured ones by 13% in the median and were mostly too high, most of all in the magnets Fe and FeSn, at 1.7 and 2.6 times the measured."}, "notes": ["BoltzTraP2 interpolated the bands from 180 irreducible k-points. The sums over the Fermi surface are at 300 K, without spin–orbit coupling. The plasma frequency is Drude's, unscreened. All electrons are taken to have one mean free path λ, which isn't calculated. Correlations that make electrons heavier are left out.", "The remaining notes are on the crystal's structure and ground state.", "r²SCAN puts grey tin, the reference for Sn, about 0.1 eV per atom too far below white tin, the metal (against the real difference in Mehl et al., arXiv:2010.07168). So a metal's formation energy can be about 0.1 eV too high for each Sn atom, as our fit to measured intermetallics also finds, with a wide scatter. That changes its energy above the hull only where elemental Sn is a competing phase."], "structure": {"cell": {"a": 7.021, "c": 11.517}, "sites": [["Hf", "4c", 0, 0, 0], ["Nb", "4a", 0, 0, 0.25], ["Sn", "16l", 0.155, 0.655, 0.1359]], "relaxed_in": "r²SCAN", "starting_structure": "a calculated one from the Alexandria database"}, "values": {"plasma_frequency_eV": 3.5, "rms_fermi_velocity_1e5_m_per_s": 4.39, "resistivity_times_mean_free_path_1e-16_ohm_m2": 18.8, "lowest_plasma_frequency_eV": 2.91, "highest_plasma_frequency_eV": 4.46, "resistivity_times_mean_free_path_along_best_axis_1e-16_ohm_m2": 11.6, "resistivity_times_mean_free_path_along_worst_axis_1e-16_ohm_m2": 27.1}, "ground_state": {"method": "r²SCAN", "program": "dft", "energy_above_hull_meV_per_atom": 61, "magnetic_order": "none"}, "notes_on_the_results": {"notes": ["The plasma frequency is 2.91 eV in the ab plane and 4.46 along c, with a root mean square of 3.50. On their own k-mesh, these sums have 0.58 states per eV and atom at the Fermi level.", "The resistivity times λ is 27.1 × 10⁻¹⁶ Ω m² in the ab plane and 11.6 along c, with a harmonic mean of 18.8."]}, "run_times": {"this_property": ["r²SCAN single point with band energies (12 atoms, 200 k-points, bands at 30 k-points): 27 s on 4 vCPUs (Intel Xeon).", "r²SCAN single point with band energies, 4 runs (12 atoms, 200 k-points): from 19 s (bands at 180 k-points) to 36 s (bands at 320 k-points) on 16 vCPUs, summing to 1.8 min.", "BoltzTraP2, band interpolation and Boltzmann transport, 3 runs (12 atoms, 8 bands): from 3 s (30 irreducible k-points) to 4 s (180 irreducible k-points) on 4 vCPUs (AMD EPYC), summing to 10 s.", "Together these used 31 vCPU-minutes."]}}